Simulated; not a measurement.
{"formula": "HfS2", "space_group": "P-3m1", "property": "orbital make-up of the electronic states", "method": {"name": "r²SCAN+rVV10, with Löwdin's projections of the states", "program": "our DFT code", "known_error": "In our tests on 61 crystals, our DFT code and VASP agreed within 0.05 eV on a centre and 1 point on a share nine times in ten, but another choice of orbitals often changes a share by 10 to 60% of itself, and typically moves a centre by 0.1 eV, or by 0.3 for an early metal's d and 0.7 for a metal's p."}, "notes": ["Our DFT code projects the states on free atoms' orbitals, made orthogonal by Löwdin's method, and our own script averages over energy, so counts and shares are approximate.", "A shell's centre is the mean energy of the middle 80% of its filled states, over all its element's atoms, and its marks are the means around their 10% and 90% points. Its count includes its share of the bonds, so a formally empty shell has one too.", "Energies are from the valence-band top, and states are counted down to −17 eV. A shell may have gaps between its marks, so its centre is a mean and needn't be a level. Weight in a distant band can pull a mark far out, and the centre too.", "The shares of the highest filled and the lowest empty state are means over any states that are degenerate with them. Those within 0.3 eV can differ, since a flatter band nearby can outweigh that state.", "The rest of the states lies in shells that aren't named, such as most elements' outer s, or in no orbital, as between the atoms. Most metals' empty p shells aren't projected on, so their neighbours' counts and shares take in part of that weight.", "These states are calculated without spin–orbit coupling, which would split Hf 5d.", "The remaining notes are on the crystal's structure and ground state.", "The gap in r²SCAN+rVV10 is typically 20 to 30% too narrow, by our tests."], "caution": "The crystal's structure or ground state is in some doubt; see the notes after the results.", "values": {"filled_shells": {"Hf 5d": {"electrons_per_atom": 2.6, "centre_eV": null, "lower_mark_eV": null, "upper_mark_eV": -1.8}, "S 3p": {"electrons_per_atom": 4.6, "centre_eV": -2.51, "lower_mark_eV": -4.2, "upper_mark_eV": -0.9}}, "shares_within_0.3_eV_of_the_valence_band_top_percent": {"S 3p": 96, "Hf 5d": 2, "the rest": 2}, "shares_within_0.3_eV_of_the_conduction_band_bottom_percent": {"Hf 5d": 72, "S 3p": 19, "the rest": 9}, "shares_of_the_highest_filled_state_percent": {"S 3p": 98, "the rest": 2}, "shares_of_the_lowest_empty_state_percent": {"Hf 5d": 74, "S 3p": 18, "the rest": 8}}, "structure": {"cell": {"a": 3.63, "c": 5.879}, "sites": [["Hf", "1a", 0, 0, 0], ["S", "2d", "1/3", "2/3", 0.2446]], "relaxed_in": "r²SCAN+rVV10", "starting_structure": "a calculated one from the Materials Project"}, "ground_state": {"method": "r²SCAN+rVV10", "program": "our DFT code", "energy_above_hull_meV_per_atom": 0, "magnetic_order": "none"}, "notes_on_the_results": {"notes": ["Part of Hf 5d lies far down, among the s bands, which pull its lower mark down to −11.8 eV, and can pull its centre too, which comes out at −3.93 eV, so neither is given as a value.", "The remaining notes are on the crystal's structure and ground state.", "Only estimates put some other structures of this formula higher, so one may still be lower. They rest on stored DFT results in our DFT code's r²SCAN, shifted by a fit to the scale of our DFT code's r²SCAN+rVV10. Only the shift depends on structures that a learned potential relaxed."]}, "run_times": {"this_property": ["Our DFT code, r²SCAN+rVV10 single point with density of states (3 atoms, 320 k-points, 3,240-point k-mesh for the density of states): 6 s on 4 vCPUs (AMD EPYC)."]}}